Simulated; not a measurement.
{"formula": "SrSi", "space_group": "Cmcm", "property": "Seebeck coefficient against doping and temperature", "of": {"carriers": "holes"}, "method": {"name": "Boltzmann equation at a constant relaxation time, on HSE06's bands with spin–orbit coupling, as our own script fitted them to its levels and r²SCAN's", "program": "The DFT code and BoltzTraP2 26.3.1", "known_error": "In our tests on five undoped semimetals at 300 K, it had the wrong sign in two, and missed the measured coefficients by 8 to 79 μV/K, while it gave another, Fe₂VAl, a false gap of about 1 eV. In later tests with the DFT code on ScAs and WSi₂, whose bands overlap by over 1 eV, it had the right signs, and missed their small coefficients by up to 7 μV/K. Our only test on a doped crystal whose bands overlap by over 0.1 eV in r²SCAN was Cu₃SbSe₄, which is really a semiconductor, and there it missed measured coefficients by up to 370 μV/K."}, "notes": ["BoltzTraP2 interpolated the bands from 831 k-points that symmetry leaves distinct, and misses further points near the edges by about 4 meV.", "Each mass is that of one parabolic band with as many holes and the same conductivity or Seebeck coefficient. Those are of the holes alone, and count the undoped crystal's own among them.", "The values without an axis are for grains of all orientations side by side.", "While one sign of carrier conducts, the coefficient depends on how the relaxation time changes with energy, and not on its length. The second set of values has scattering in proportion to the density of states, which in doped crystals missed measurements by more, nearly always falling short, and sometimes had the wrong sign. Among undoped semimetals it had the measured sign in CoSi, NbP, NbAs, TaAs and ScAs, but on r²SCAN's bands not in Fe₂VAl.", "Doping only moves the Fermi level in the static crystal's bands, which is crude at 10²¹ per cm³. Phonon drag and polarons are left out, and whether the crystal can be so doped or so heated isn't calculated."], "caution": "Some of these results are doubtful; see the notes after them.", "structure": {"cell": {"a": 4.825, "b": 11.321, "c": 4.054}, "sites": [["Sr", "4c", 0, 0.1385, 0.25], ["Si", "4c", 0, 0.4363, 0.25]], "relaxed_in": "r²SCAN", "starting_structure": "a measured one from the Crystallography Open Database"}, "values": {"seebeck_coefficient_microvolt_per_K": null}, "ground_state": {"method": "r²SCAN", "program": "dft", "energy_above_hull_meV_per_atom": 0, "magnetic_order": "none"}, "notes_on_the_results": {"notes": ["The interpolation puts a band edge 42 meV beyond every calculated level, which is more than our check allows. So the figures are only a guide, and aren't counted as this crystal's values.", "The bands are r²SCAN's, corrected by a fit to HSE06's own levels at 86 k-points. Near the edges the fit misses a point that is left out of it by about 11 meV, on average.", "The bands have an overlap of 0.72 eV, against an overlap of 0.65 eV in r²SCAN with spin–orbit coupling. A narrow gap or an overlap can change much with the method, and these results with it.", "Within 0.3 eV of their top, the valence bands have maxima at a point near k = (0, 0.38, 0.15) (4 valleys), at a point near k = (0, 0.88, 0.21) (4 valleys, 0.18 eV lower), at a point near k = (0.04, 0.99, 0.21) (4 valleys, 0.18 eV lower) and at a point near k = (0.14, 1, 0.08) (4 valleys, 0.22 eV lower). Here k is in the reciprocal axes of the conventional cell. Valleys with a barrier of under 15 meV between them count as one.", "If the real crystal has a gap, even HSE06 may leave it too narrow or closed, since the structure was relaxed without one, which can move the bonds that set it.", "The undoped crystal's own electrons and holes change the coefficient by 10 μV/K or more up to 10²¹ per cm³ at 300 K, up to 10²¹ at 600 K and up to 10²¹ at 900 K, and the second set's often at heavier doping and lower temperature too. Those values, of which some even have their sign reversed, hang on the overlap, and on giving electrons and holes the same relaxation time.", "The undoped values hang on the overlap, and the coefficient above all on the assumption that electrons and holes have the same relaxation time. At 900 K the two sets disagree even in its sign, so the bands alone don't settle it.", "The highest power factor is sought among the dopings of 10¹⁷ to 10²¹ per cm³ that give the coefficient the carriers' own sign, and leave the Fermi level within 0.5 eV of the overlap. At 300 and 900 K it is still rising at one of those limits. At 300, 600 and 900 K its coefficient is under 100 μV/K in size, so the carriers' own conduction of heat would leave a poor thermoelectric."]}, "run_times": {"this_property": ["r²SCAN+SOC single point with band energies, 8 runs (4 atoms, 480 k-points): from 6 s (bands at 18 k-points) to 21 s (bands at 262 k-points) on 16 vCPUs (AMD EPYC), summing to 94 s.", "Gaussian-process model of a hybrid's correction to the bands, 4 runs: 1 to 3 s each on 4 vCPUs, summing to 8 s.", "HSE06+SOC single point with band energies, 3 runs (4 atoms, 75 k-points, light settings): from 3.2 min (bands at 20 k-points) to 4.4 min (bands at 28 k-points) on 16 vCPUs (AMD EPYC), summing to 12 min.", "BoltzTraP2, band interpolation and Boltzmann transport (4 atoms, 5 bands, 831 irreducible k-points): 26 s on 4 vCPUs (Intel Xeon).", "BoltzTraP2, band interpolation and search for valleys (4 atoms, 5 bands, 831 irreducible k-points): 22 s on 4 vCPUs (Intel Xeon).", "Together these used 3.7 vCPU-hours."]}}